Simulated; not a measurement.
{"formula": "Y6C3Cl5", "space_group": "C2/m", "property": "electric field gradients and quadrupole couplings", "method": {"name": "r²SCAN", "program": "dft", "known_error": "In our tests on 74 crystals, 83 quadrupole couplings of various elements lay typically 10% from the measured ones, and within 25% four times in five, though small ones can be far off."}, "notes": ["The gradients are for atoms at rest. Vzz is the tensor's principal value of largest size. A coupling is the size of eQVzz/h, for the isotope's tabulated quadrupole moment Q (Stone, IAEA, INDC(NDS)-0833, 2021). A site's number counts its element's sites in the structure's order."], "caution": "Some of these results are doubtful; see the notes after them.", "structure": {"cell": {"a": 16.236, "b": 3.657, "c": 12.618, "beta": 127.42}, "sites": [["Y", "4i", 0.0724, 0, 0.718], ["Y", "4i", 0.1817, 0, 0.044], ["Y", "4i", 0.4563, 0, 0.8413], ["C", "2a", 0, 0, 0], ["C", "4i", 0.3747, 0, 0.1271], ["Cl", "2d", 0, 0.5, 0.5], ["Cl", "4i", 0.1238, 0, 0.3691], ["Cl", "4i", 0.2496, 0, 0.7437]], "relaxed_in": "r²SCAN", "starting_structure": "a calculated one, made by putting other elements into a structure from the Materials Project or the Crystallography Open Database and relaxing it with the learned potential PET-OMat"}, "values": {"sites": {"Y1": {"Vzz_1e21_V_per_m2": -4.15, "asymmetry": 0.93}, "Y2": {"Vzz_1e21_V_per_m2": -6.68, "asymmetry": 0.1}, "Y3": {"Vzz_1e21_V_per_m2": 4.0, "asymmetry": 0.17}, "C1": {"Vzz_1e21_V_per_m2": 1.31, "asymmetry": 0.18}, "C2": {"Vzz_1e21_V_per_m2": 0.72, "asymmetry": 0.61}, "Cl1": {"Vzz_1e21_V_per_m2": -7.08, "asymmetry": 0.34, "Vzz_axis": "at 89° to its shortest bond (to Y)", "isotope": "35Cl", "quadrupole_coupling_size_MHz": 14.0, "highest_NQR_line_MHz": 7.13}, "Cl2": {"Vzz_1e21_V_per_m2": -0.83, "asymmetry": 0.41, "Vzz_axis": "along b", "isotope": "35Cl", "quadrupole_coupling_size_MHz": 1.64, "highest_NQR_line_MHz": 0.842}, "Cl3": {"Vzz_1e21_V_per_m2": 2.5, "asymmetry": 0.46, "Vzz_axis": "towards a neighbouring Y", "isotope": "35Cl", "quadrupole_coupling_size_MHz": 4.94, "highest_NQR_line_MHz": 2.56}}}, "ground_state": {"method": "r²SCAN", "program": "dft", "energy_above_hull_meV_per_atom": 0, "magnetic_order": "none"}, "notes_on_the_results": {"notes": ["By Löwdin's projections, Cl1's p orbital along the axis of Vzz holds 1.91 electrons, and the two across it 1.79 each on average; Cl2's p orbital along the axis of Vzz holds 1.82 electrons, and the two across it 1.81 each on average; Cl3's p orbital along the axis of Vzz holds 1.76 electrons, and the two across it 1.82 each on average. These counts move charge from anions to cations, so they compare only between sites with like neighbours, and to about 0.03 electron. In our tests an imbalance of under 0.2 electron followed the gradient poorly.", "At Y1, Y2, Y3, C1 and C2, a coarser mesh of k-points may change the gradient by up to a quarter, or by 0.04 × 10²¹ V/m² where it is small.", "Where the asymmetry is near 1, Vzz's sign and axis say little."]}, "run_times": {"this_property": ["r²SCAN single point with electric field gradients, 2 runs (14 atoms): 14 s (300 k-points) and 38 s (640 k-points) on 16 vCPUs (Intel Xeon).", "r²SCAN single point (14 atoms, 300 k-points): 15 s on 16 vCPUs (Intel Xeon).", "Together these used 18 vCPU-minutes."]}}